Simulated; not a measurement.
{"formula": "Na3Y(BO3)2", "space_group": "P2_1/c", "property": "infrared spectrum", "method": {"name": "r²SCAN, from the harmonic vibrations at Γ and the Born charges", "program": "dft", "known_error": "In our tests of r²SCAN on 200 measured infrared and Raman lines of 41 crystals, half of the frequencies were within 1.6% and nine in ten within 7%, soft ones worst, but no intensity was compared with a measurement."}, "notes": ["By symmetry, the optical modes are 36Ag + 36Bg, seen in Raman spectra alone; and 35Au + 34Bu, seen in infrared spectra alone.", "Only a few kinds of bond are examined in naming a mode's motion, so it may also stretch others.", "The lines are at their harmonic, transverse frequencies. Stability away from Γ wasn't calculated. Intensities are areas, averaged over directions and for a mole of the formula as it's written. A relative one has the largest as 100, and is null where symmetry forbids the line. Brackets give the direction of the field that is absorbed. Only the main shares of the kinetic energy are given.", "The remaining notes are on the crystal's structure and ground state.", "The gap in r²SCAN is typically 20 to 30% too narrow, by our tests."], "values": {"infrared_active_lines": 69, "strongest_line_cm-1": 1213, "its_intensity_km_per_mol": 1616, "total_intensity_km_per_mol": 7492, "highest_polar_longitudinal_frequency_cm-1": 1420, "lines": [{"frequency_cm-1": 64, "symmetry": "Au (∥ b)", "relative_intensity": 0, "raman_active": false, "kinetic_energy": "Na 70%"}, {"frequency_cm-1": 65, "symmetry": "Bg", "relative_intensity": null, "raman_active": true, "kinetic_energy": "Na 83%"}, {"frequency_cm-1": 68, "symmetry": "Ag", "relative_intensity": null, "raman_active": true, "kinetic_energy": "Na 89%"}, {"frequency_cm-1": 70, "symmetry": "Bu (⊥ b)", "relative_intensity": 5, "raman_active": false, "kinetic_energy": "Na 88%"}, {"frequency_cm-1": 75, "symmetry": "Ag", "relative_intensity": null, "raman_active": true, "kinetic_energy": "Y 40%, O 35%, Na 22%"}, {"frequency_cm-1": 77, "symmetry": "Bg", "relative_intensity": null, "raman_active": true, "kinetic_energy": "O 39%, Y 33%, Na 22%"}, {"frequency_cm-1": 79, "symmetry": "Au (∥ b)", "relative_intensity": 0, "raman_active": false, "kinetic_energy": "Na 58%, Y 20%, O 18%"}, {"frequency_cm-1": 87, "symmetry": "Ag", "relative_intensity": null, "raman_active": true, "kinetic_energy": "Y 39%, O 33%, Na 24%"}, {"frequency_cm-1": 96, "symmetry": "Bg", "relative_intensity": null, "raman_active": true, "kinetic_energy": "Na 60%, O 28%"}, {"frequency_cm-1": 97, "symmetry": "Ag", "relative_intensity": null, "raman_active": true, "kinetic_energy": "Na 62%, O 20%, Y 16%"}, {"frequency_cm-1": 103, "symmetry": "Bu (⊥ b)", "relative_intensity": 0, "raman_active": false, "kinetic_energy": "Na 64%, O 22%"}, {"frequency_cm-1": 105, "symmetry": "Au (∥ b)", "relative_intensity": 0, "raman_active": false, "kinetic_energy": "O 45%, Na 26%, Y 22%"}, {"frequency_cm-1": 112, "symmetry": "Au (∥ b)", "relative_intensity": 0, "raman_active": false, "kinetic_energy": "O 43%, Na 29%, Y 21%"}, {"frequency_cm-1": 121, "symmetry": "Bu (⊥ b)", "relative_intensity": 0, "raman_active": false, "kinetic_energy": "Na 41%, O 34%, Y 19%"}, {"frequency_cm-1": 128, "symmetry": "Ag", "relative_intensity": null, "raman_active": true, "kinetic_energy": "Na 35%, O 34%, Y 26%"}, {"frequency_cm-1": 129, "symmetry": "Bg", "relative_intensity": null, "raman_active": true, "kinetic_energy": "Y 33%, O 31%, Na 30%"}, {"frequency_cm-1": 136, "symmetry": "Au (∥ b)", "relative_intensity": 0, "raman_active": false, "kinetic_energy": "Na 68%, O 28%"}, {"frequency_cm-1": 139, "symmetry": "Bu (⊥ b)", "relative_intensity": 3, "raman_active": false, "kinetic_energy": "O 50%, Na 44%"}, {"frequency_cm-1": 143, "symmetry": "Bg", "relative_intensity": null, "raman_active": true, "kinetic_energy": "Na 71%, O 18%"}, {"frequency_cm-1": 144, "symmetry": "Ag", "relative_intensity": null, "raman_active": true, "kinetic_energy": "Na 57%, O 26%"}, {"frequency_cm-1": 154, "symmetry": "Au (∥ b)", "relative_intensity": 0, "raman_active": false, "kinetic_energy": "O 45%, Na 36%, Y 16%"}, {"frequency_cm-1": 157, "symmetry": "Au (∥ b)", "relative_intensity": 0, "raman_active": false, "kinetic_energy": "O 73%, Na 18%", "motion": "turns BO₃ groups"}, {"frequency_cm-1": 158, "symmetry": "Bg", "relative_intensity": null, "raman_active": true, "kinetic_energy": "O 72%", "motion": "turns BO₃ groups"}, {"frequency_cm-1": 163, "symmetry": "Ag", "relative_intensity": null, "raman_active": true, "kinetic_energy": "O 66%, Na 25%"}, {"frequency_cm-1": 164, "symmetry": "Bu (⊥ b)", "relative_intensity": 0, "raman_active": false, "kinetic_energy": "O 72%, Na 20%"}, {"frequency_cm-1": 164, "symmetry": "Ag", "relative_intensity": null, "raman_active": true, "kinetic_energy": "Na 51%, O 37%"}, {"frequency_cm-1": 167, "symmetry": "Bg", "relative_intensity": null, "raman_active": true, "kinetic_energy": "Na 57%, O 32%"}, {"frequency_cm-1": 169, "symmetry": "Bu (⊥ b)", "relative_intensity": 1, "raman_active": false, "kinetic_energy": "O 72%, Na 21%", "motion": "turns BO₃ groups"}, {"frequency_cm-1": 171, "symmetry": "Bg", "relative_intensity": null, "raman_active": true, "kinetic_energy": "O 48%, Na 27%, Y 22%"}, {"frequency_cm-1": 174, "symmetry": "Bu (⊥ b)", "relative_intensity": 2, "raman_active": false, "kinetic_energy": "Na 59%, O 28%"}, {"frequency_cm-1": 176, "symmetry": "Ag", "relative_intensity": null, "raman_active": true, "kinetic_energy": "O 50%, Na 35%"}, {"frequency_cm-1": 176, "symmetry": "Au (∥ b)", "relative_intensity": 0, "raman_active": false, "kinetic_energy": "O 40%, Na 34%, Y 22%"}, {"frequency_cm-1": 185, "symmetry": "Bu (⊥ b)", "relative_intensity": 0, "raman_active": false, "kinetic_energy": "Na 71%, O 19%"}, {"frequency_cm-1": 185, "symmetry": "Bg", "relative_intensity": null, "raman_active": true, "kinetic_energy": "Na 47%, O 32%"}, {"frequency_cm-1": 188, "symmetry": "Au (∥ b)", "relative_intensity": 0, "raman_active": false, "kinetic_energy": "Na 67%, O 21%"}, {"frequency_cm-1": 188, "symmetry": "Ag", "relative_intensity": null, "raman_active": true, "kinetic_energy": "Na 46%, O 28%, Y 25%"}, {"frequency_cm-1": 193, "symmetry": "Bg", "relative_intensity": null, "raman_active": true, "kinetic_energy": "O 59%, Na 34%"}, {"frequency_cm-1": 195, "symmetry": "Au (∥ b)", "relative_intensity": 0, "raman_active": false, "kinetic_energy": "Na 43%, O 41%"}, {"frequency_cm-1": 196, "symmetry": "Bu (⊥ b)", "relative_intensity": 3, "raman_active": false, "kinetic_energy": "Na 68%, O 23%"}, {"frequency_cm-1": 197, "symmetry": "Ag", "relative_intensity": null, "raman_active": true, "kinetic_energy": "Na 49%, O 45%"}, {"frequency_cm-1": 203, "symmetry": "Bg", "relative_intensity": null, "raman_active": true, "kinetic_energy": "Na 65%, O 24%"}, {"frequency_cm-1": 207, "symmetry": "Ag", "relative_intensity": null, "raman_active": true, "kinetic_energy": "O 49%, Na 31%"}, {"frequency_cm-1": 209, "symmetry": "Bu (⊥ b)", "relative_intensity": 1, "raman_active": false, "kinetic_energy": "O 54%, Na 32%"}, {"frequency_cm-1": 210, "symmetry": "Au (∥ b)", "relative_intensity": 2, "raman_active": false, "kinetic_energy": "Na 61%, O 32%"}, {"frequency_cm-1": 210, "symmetry": "Bg", "relative_intensity": null, "raman_active": true, "kinetic_energy": "Na 84%"}, {"frequency_cm-1": 212, "symmetry": "Ag", "relative_intensity": null, "raman_active": true, "kinetic_energy": "Na 81%"}, {"frequency_cm-1": 216, "symmetry": "Au (∥ b)", "relative_intensity": 1, "raman_active": false, "kinetic_energy": "Na 47%, O 45%"}, {"frequency_cm-1": 217, "symmetry": "Bg", "relative_intensity": null, "raman_active": true, "kinetic_energy": "O 67%, Na 22%", "motion": "turns BO₃ groups"}, {"frequency_cm-1": 217, "symmetry": "Bu (⊥ b)", "relative_intensity": 9, "raman_active": false, "kinetic_energy": "Na 56%, O 26%"}, {"frequency_cm-1": 220, "symmetry": "Au (∥ b)", "relative_intensity": 0, "raman_active": false, "kinetic_energy": "Na 43%, O 41%"}, {"frequency_cm-1": 223, "symmetry": "Bu (⊥ b)", "relative_intensity": 6, "raman_active": false, "kinetic_energy": "O 43%, Na 37%, Y 15%"}, {"frequency_cm-1": 227, "symmetry": "Bg", "relative_intensity": null, "raman_active": true, "kinetic_energy": "Na 53%, O 40%"}, {"frequency_cm-1": 227, "symmetry": "Ag", "relative_intensity": null, "raman_active": true, "kinetic_energy": "O 52%, Na 33%"}, {"frequency_cm-1": 229, "symmetry": "Au (∥ b)", "relative_intensity": 0, "raman_active": false, "kinetic_energy": "Na 74%, O 19%"}, {"frequency_cm-1": 230, "symmetry": "Ag", "relative_intensity": null, "raman_active": true, "kinetic_energy": "O 58%, Na 29%"}, {"frequency_cm-1": 237, "symmetry": "Ag", "relative_intensity": null, "raman_active": true, "kinetic_energy": "O 51%, Na 39%"}, {"frequency_cm-1": 237, "symmetry": "Bg", "relative_intensity": null, "raman_active": true, "kinetic_energy": "O 71%, Na 15%", "motion": "shifts BO₃ groups"}, {"frequency_cm-1": 238, "symmetry": "Bu (⊥ b)", "relative_intensity": 3, "raman_active": false, "kinetic_energy": "O 49%, Na 41%"}, {"frequency_cm-1": 241, "symmetry": "Bu (⊥ b)", "relative_intensity": 0, "raman_active": false, "kinetic_energy": "O 57%, Na 41%"}, {"frequency_cm-1": 243, "symmetry": "Au (∥ b)", "relative_intensity": 6, "raman_active": false, "kinetic_energy": "O 69%"}, {"frequency_cm-1": 246, "symmetry": "Bg", "relative_intensity": null, "raman_active": true, "kinetic_energy": "O 51%, Na 26%"}, {"frequency_cm-1": 248, "symmetry": "Ag", "relative_intensity": null, "raman_active": true, "kinetic_energy": "O 56%, Na 28%"}, {"frequency_cm-1": 248, "symmetry": "Au (∥ b)", "relative_intensity": 8, "raman_active": false, "kinetic_energy": "O 44%, Na 35%, Y 16%"}, {"frequency_cm-1": 251, "symmetry": "Bg", "relative_intensity": null, "raman_active": true, "kinetic_energy": "Na 49%, Y 29%, O 19%"}, {"frequency_cm-1": 258, "symmetry": "Ag", "relative_intensity": null, "raman_active": true, "kinetic_energy": "O 48%, Na 40%"}, {"frequency_cm-1": 263, "symmetry": "Bg", "relative_intensity": null, "raman_active": true, "kinetic_energy": "Na 52%, O 33%"}, {"frequency_cm-1": 264, "symmetry": "Bu (⊥ b)", "relative_intensity": 3, "raman_active": false, "kinetic_energy": "O 46%, Na 36%"}, {"frequency_cm-1": 270, "symmetry": "Bu (⊥ b)", "relative_intensity": 6, "raman_active": false, "kinetic_energy": "Na 41%, Y 32%, O 25%"}, {"frequency_cm-1": 271, "symmetry": "Au (∥ b)", "relative_intensity": 0, "raman_active": false, "kinetic_energy": "O 56%, Na 28%"}, {"frequency_cm-1": 278, "symmetry": "Au (∥ b)", "relative_intensity": 0, "raman_active": false, "kinetic_energy": "Na 65%, O 27%"}, {"frequency_cm-1": 279, "symmetry": "Ag", "relative_intensity": null, "raman_active": true, "kinetic_energy": "Na 48%, O 35%"}, {"frequency_cm-1": 287, "symmetry": "Ag", "relative_intensity": null, "raman_active": true, "kinetic_energy": "O 57%, Na 29%"}, {"frequency_cm-1": 288, "symmetry": "Bg", "relative_intensity": null, "raman_active": true, "kinetic_energy": "O 44%, Na 34%, Y 16%"}, {"frequency_cm-1": 292, "symmetry": "Bu (⊥ b)", "relative_intensity": 6, "raman_active": false, "kinetic_energy": "Na 42%, Y 30%, O 24%"}, {"frequency_cm-1": 295, "symmetry": "Bu (⊥ b)", "relative_intensity": 9, "raman_active": false, "kinetic_energy": "O 60%, Y 22%"}, {"frequency_cm-1": 296, "symmetry": "Au (∥ b)", "relative_intensity": 9, "raman_active": false, "kinetic_energy": "O 65%, Y 20%", "motion": "stretches Y–O"}, {"frequency_cm-1": 301, "symmetry": "Bg", "relative_intensity": null, "raman_active": true, "kinetic_energy": "O 75%, Na 15%"}, {"frequency_cm-1": 305, "symmetry": "Bu (⊥ b)", "relative_intensity": 5, "raman_active": false, "kinetic_energy": "O 72%, Na 16%", "motion": "stretches Y–O"}, {"frequency_cm-1": 307, "symmetry": "Bg", "relative_intensity": null, "raman_active": true, "kinetic_energy": "O 89%", "motion": "turns BO₃ groups"}, {"frequency_cm-1": 309, "symmetry": "Ag", "relative_intensity": null, "raman_active": true, "kinetic_energy": "O 53%, Y 22%, Na 20%", "motion": "stretches Y–O"}, {"frequency_cm-1": 312, "symmetry": "Au (∥ b)", "relative_intensity": 4, "raman_active": false, "kinetic_energy": "O 63%", "motion": "stretches Y–O"}, {"frequency_cm-1": 319, "symmetry": "Ag", "relative_intensity": null, "raman_active": true, "kinetic_energy": "O 70%", "motion": "stretches Y–O"}, {"frequency_cm-1": 320, "symmetry": "Bu (⊥ b)", "relative_intensity": 7, "raman_active": false, "kinetic_energy": "O 85%", "motion": "turns BO₃ groups"}, {"frequency_cm-1": 323, "symmetry": "Au (∥ b)", "relative_intensity": 5, "raman_active": false, "kinetic_energy": "O 73%"}, {"frequency_cm-1": 328, "symmetry": "Bg", "relative_intensity": null, "raman_active": true, "kinetic_energy": "O 59%, Y 19%", "motion": "stretches Y–O"}, {"frequency_cm-1": 340, "symmetry": "Bu (⊥ b)", "relative_intensity": 16, "raman_active": false, "kinetic_energy": "O 74%", "motion": "stretches Y–O"}, {"frequency_cm-1": 346, "symmetry": "Ag", "relative_intensity": null, "raman_active": true, "kinetic_energy": "O 83%", "motion": "turns BO₃ groups"}, {"frequency_cm-1": 347, "symmetry": "Au (∥ b)", "relative_intensity": 9, "raman_active": false, "kinetic_energy": "O 79%", "motion": "turns BO₃ groups"}, {"frequency_cm-1": 353, "symmetry": "Ag", "relative_intensity": null, "raman_active": true, "kinetic_energy": "O 81%", "motion": "turns BO₃ groups"}, {"frequency_cm-1": 353, "symmetry": "Bu (⊥ b)", "relative_intensity": 5, "raman_active": false, "kinetic_energy": "O 78%"}, {"frequency_cm-1": 354, "symmetry": "Au (∥ b)", "relative_intensity": 0, "raman_active": false, "kinetic_energy": "O 76%, Na 19%", "motion": "turns BO₃ groups"}, {"frequency_cm-1": 354, "symmetry": "Bg", "relative_intensity": null, "raman_active": true, "kinetic_energy": "O 52%, Y 25%", "motion": "stretches Y–O"}, {"frequency_cm-1": 365, "symmetry": "Bg", "relative_intensity": null, "raman_active": true, "kinetic_energy": "O 75%"}, {"frequency_cm-1": 568, "symmetry": "Bu (⊥ b)", "relative_intensity": 0, "raman_active": false, "kinetic_energy": "O 89%", "motion": "bends BO₃ groups"}, {"frequency_cm-1": 568, "symmetry": "Au (∥ b)", "relative_intensity": 0, "raman_active": false, "kinetic_energy": "O 89%", "motion": "bends BO₃ groups"}, {"frequency_cm-1": 585, "symmetry": "Ag", "relative_intensity": null, "raman_active": true, "kinetic_energy": "O 91%", "motion": "bends BO₃ groups"}, {"frequency_cm-1": 586, "symmetry": "Bg", "relative_intensity": null, "raman_active": true, "kinetic_energy": "O 91%", "motion": "bends BO₃ groups"}, {"frequency_cm-1": 608, "symmetry": "Ag", "relative_intensity": null, "raman_active": true, "kinetic_energy": "O 91%", "motion": "bends BO₃ groups"}, {"frequency_cm-1": 608, "symmetry": "Au (∥ b)", "relative_intensity": 1, "raman_active": false, "kinetic_energy": "O 94%", "motion": "bends BO₃ groups"}, {"frequency_cm-1": 609, "symmetry": "Bu (⊥ b)", "relative_intensity": 2, "raman_active": false, "kinetic_energy": "O 92%", "motion": "bends BO₃ groups"}, {"frequency_cm-1": 609, "symmetry": "Bg", "relative_intensity": null, "raman_active": true, "kinetic_energy": "O 91%", "motion": "bends BO₃ groups"}, {"frequency_cm-1": 615, "symmetry": "Bu (⊥ b)", "relative_intensity": 0, "raman_active": false, "kinetic_energy": "O 89%", "motion": "bends BO₃ groups"}, {"frequency_cm-1": 618, "symmetry": "Ag", "relative_intensity": null, "raman_active": true, "kinetic_energy": "O 94%", "motion": "bends BO₃ groups"}, {"frequency_cm-1": 618, "symmetry": "Bg", "relative_intensity": null, "raman_active": true, "kinetic_energy": "O 93%", "motion": "bends BO₃ groups"}, {"frequency_cm-1": 624, "symmetry": "Au (∥ b)", "relative_intensity": 0, "raman_active": false, "kinetic_energy": "O 87%", "motion": "bends BO₃ groups"}, {"frequency_cm-1": 638, "symmetry": "Ag", "relative_intensity": null, "raman_active": true, "kinetic_energy": "O 93%", "motion": "bends BO₃ groups"}, {"frequency_cm-1": 638, "symmetry": "Au (∥ b)", "relative_intensity": 6, "raman_active": false, "kinetic_energy": "O 92%", "motion": "bends BO₃ groups"}, {"frequency_cm-1": 670, "symmetry": "Bu (⊥ b)", "relative_intensity": 2, "raman_active": false, "kinetic_energy": "O 94%", "motion": "bends BO₃ groups"}, {"frequency_cm-1": 675, "symmetry": "Bg", "relative_intensity": null, "raman_active": true, "kinetic_energy": "O 95%", "motion": "bends BO₃ groups"}, {"frequency_cm-1": 740, "symmetry": "Bu (⊥ b)", "relative_intensity": 8, "raman_active": false, "kinetic_energy": "B 80%, O 20%", "motion": "bends BO₃ groups"}, {"frequency_cm-1": 741, "symmetry": "Au (∥ b)", "relative_intensity": 0, "raman_active": false, "kinetic_energy": "B 79%, O 21%", "motion": "bends BO₃ groups"}, {"frequency_cm-1": 747, "symmetry": "Bg", "relative_intensity": null, "raman_active": true, "kinetic_energy": "B 78%, O 22%", "motion": "bends BO₃ groups"}, {"frequency_cm-1": 748, "symmetry": "Ag", "relative_intensity": null, "raman_active": true, "kinetic_energy": "B 77%, O 22%", "motion": "bends BO₃ groups"}, {"frequency_cm-1": 762, "symmetry": "Ag", "relative_intensity": null, "raman_active": true, "kinetic_energy": "B 79%, O 20%", "motion": "bends BO₃ groups"}, {"frequency_cm-1": 763, "symmetry": "Au (∥ b)", "relative_intensity": 3, "raman_active": false, "kinetic_energy": "B 80%, O 20%", "motion": "bends BO₃ groups"}, {"frequency_cm-1": 766, "symmetry": "Bu (⊥ b)", "relative_intensity": 4, "raman_active": false, "kinetic_energy": "B 79%, O 21%", "motion": "bends BO₃ groups"}, {"frequency_cm-1": 768, "symmetry": "Bg", "relative_intensity": null, "raman_active": true, "kinetic_energy": "B 78%, O 22%", "motion": "bends BO₃ groups"}, {"frequency_cm-1": 918, "symmetry": "Bu (⊥ b)", "relative_intensity": 0, "raman_active": false, "kinetic_energy": "O 99%", "motion": "stretches B–O symmetrically"}, {"frequency_cm-1": 922, "symmetry": "Bg", "relative_intensity": null, "raman_active": true, "kinetic_energy": "O 99%", "motion": "stretches B–O symmetrically"}, {"frequency_cm-1": 925, "symmetry": "Au (∥ b)", "relative_intensity": 0, "raman_active": false, "kinetic_energy": "O 99%", "motion": "stretches B–O symmetrically"}, {"frequency_cm-1": 927, "symmetry": "Ag", "relative_intensity": null, "raman_active": true, "kinetic_energy": "O 99%", "motion": "stretches B–O symmetrically"}, {"frequency_cm-1": 943, "symmetry": "Bu (⊥ b)", "relative_intensity": 0, "raman_active": false, "kinetic_energy": "O 100%", "motion": "stretches B–O symmetrically"}, {"frequency_cm-1": 944, "symmetry": "Au (∥ b)", "relative_intensity": 0, "raman_active": false, "kinetic_energy": "O 100%", "motion": "stretches B–O symmetrically"}, {"frequency_cm-1": 946, "symmetry": "Bg", "relative_intensity": null, "raman_active": true, "kinetic_energy": "O 100%", "motion": "stretches B–O symmetrically"}, {"frequency_cm-1": 948, "symmetry": "Ag", "relative_intensity": null, "raman_active": true, "kinetic_energy": "O 100%", "motion": "stretches B–O symmetrically"}, {"frequency_cm-1": 1199, "symmetry": "Au (∥ b)", "relative_intensity": 19, "raman_active": false, "kinetic_energy": "B 73%, O 27%", "motion": "stretches B–O antisymmetrically"}, {"frequency_cm-1": 1209, "symmetry": "Bg", "relative_intensity": null, "raman_active": true, "kinetic_energy": "B 74%, O 26%", "motion": "stretches B–O antisymmetrically"}, {"frequency_cm-1": 1213, "symmetry": "Bu (⊥ b)", "relative_intensity": 100, "raman_active": false, "kinetic_energy": "B 73%, O 27%", "motion": "stretches B–O antisymmetrically"}, {"frequency_cm-1": 1215, "symmetry": "Ag", "relative_intensity": null, "raman_active": true, "kinetic_energy": "B 73%, O 26%", "motion": "stretches B–O antisymmetrically"}, {"frequency_cm-1": 1227, "symmetry": "Ag", "relative_intensity": null, "raman_active": true, "kinetic_energy": "B 74%, O 26%", "motion": "stretches B–O antisymmetrically"}, {"frequency_cm-1": 1230, "symmetry": "Au (∥ b)", "relative_intensity": 15, "raman_active": false, "kinetic_energy": "B 75%, O 25%", "motion": "stretches B–O antisymmetrically"}, {"frequency_cm-1": 1231, "symmetry": "Ag", "relative_intensity": null, "raman_active": true, "kinetic_energy": "B 75%, O 25%", "motion": "stretches B–O antisymmetrically"}, {"frequency_cm-1": 1236, "symmetry": "Bu (⊥ b)", "relative_intensity": 22, "raman_active": false, "kinetic_energy": "B 72%, O 27%", "motion": "stretches B–O antisymmetrically"}, {"frequency_cm-1": 1250, "symmetry": "Bg", "relative_intensity": null, "raman_active": true, "kinetic_energy": "B 74%, O 26%", "motion": "stretches B–O antisymmetrically"}, {"frequency_cm-1": 1252, "symmetry": "Bu (⊥ b)", "relative_intensity": 76, "raman_active": false, "kinetic_energy": "B 74%, O 26%", "motion": "stretches B–O antisymmetrically"}, {"frequency_cm-1": 1272, "symmetry": "Bg", "relative_intensity": null, "raman_active": true, "kinetic_energy": "B 71%, O 28%", "motion": "stretches B–O antisymmetrically"}, {"frequency_cm-1": 1288, "symmetry": "Au (∥ b)", "relative_intensity": 3, "raman_active": false, "kinetic_energy": "B 70%, O 30%", "motion": "stretches B–O antisymmetrically"}, {"frequency_cm-1": 1332, "symmetry": "Ag", "relative_intensity": null, "raman_active": true, "kinetic_energy": "B 75%, O 25%", "motion": "stretches B–O antisymmetrically"}, {"frequency_cm-1": 1341, "symmetry": "Bg", "relative_intensity": null, "raman_active": true, "kinetic_energy": "B 75%, O 25%", "motion": "stretches B–O antisymmetrically"}, {"frequency_cm-1": 1365, "symmetry": "Au (∥ b)", "relative_intensity": 56, "raman_active": false, "kinetic_energy": "B 74%, O 26%", "motion": "stretches B–O antisymmetrically"}, {"frequency_cm-1": 1387, "symmetry": "Bu (⊥ b)", "relative_intensity": 3, "raman_active": false, "kinetic_energy": "B 73%, O 26%", "motion": "stretches B–O antisymmetrically"}]}, "structure": {"cell": {"a": 6.47, "b": 8.485, "c": 11.991, "beta": 118.19}, "sites": [["Na", "4e", 0.0595, 0.203, 0.0699], ["Na", "4e", 0.3297, 0.5559, 0.1134], ["Na", "4e", 0.3987, 0.7001, 0.383], ["Y", "4e", 0.0958, 0.1274, 0.8279], ["B", "4e", 0.1703, 0.0574, 0.3797], ["B", "4e", 0.3626, 0.5882, 0.6241], ["O", "4e", 0.0789, 0.1159, 0.2561], ["O", "4e", 0.1426, 0.5999, 0.8936], ["O", "4e", 0.2358, 0.6914, 0.6577], ["O", "4e", 0.2529, 0.5082, 0.5102], ["O", "4e", 0.2697, 0.1637, 0.4768], ["O", "4e", 0.401, 0.064, 0.7972]], "relaxed_in": "r²SCAN", "starting_structure": "a measured one from the Crystallography Open Database"}, "ground_state": {"method": "r²SCAN", "program": "dft", "energy_above_hull_meV_per_atom": 0, "magnetic_order": "none"}, "notes_on_the_results": {"notes": ["The Born charges, as means over directions and each element's atoms, are 1.08 for Na, 3.59 for Y, 1.90 for B and −1.77 for O. A line's dipole needn't follow from the mean Born charges, since their principal values run from 0.41 to 3.11 for B and from −3.08 to −0.96 for O."]}, "run_times": {"this_property": ["r²SCAN DFPT Γ-point phonons, permittivity and Born charges with their ground state (48 atoms, 24 k-points, further k-points of its own for the field's response): 3.2 min on 16 vCPUs (Intel Xeon)."]}}